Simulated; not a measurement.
{"formula": "Sc4PtZn3", "space_group": "Pmmm", "property": "plasma frequency and Fermi velocity", "method": {"name": "r²SCAN", "program": "The DFT code and BoltzTraP2 26.3.1", "known_error": "In our tests on 28 metals, its plasma frequencies missed the measured ones by 13% in the median and were mostly too high, most of all in the magnets Fe and FeSn, at 1.7 and 2.6 times the measured."}, "notes": ["BoltzTraP2 interpolated the bands from 600 irreducible k-points. The sums over the Fermi surface are at 300 K, without spin–orbit coupling. The plasma frequency is Drude's, unscreened. All electrons are taken to have one mean free path λ, which isn't calculated. Correlations that make electrons heavier are left out."], "structure": {"cell": {"a": 3.339, "b": 4.669, "c": 9.336}, "sites": [["Sc", "1a", 0, 0, 0], ["Sc", "1c", 0, 0, 0.5], ["Sc", "2r", 0, 0.5, 0.2429], ["Pt", "1f", 0.5, 0.5, 0], ["Zn", "1h", 0.5, 0.5, 0.5], ["Zn", "2s", 0.5, 0, 0.2544]], "relaxed_in": "r²SCAN", "starting_structure": "a calculated one from the Alexandria database"}, "values": {"plasma_frequency_eV": 3.67, "rms_fermi_velocity_1e5_m_per_s": 4.04, "resistivity_times_mean_free_path_1e-16_ohm_m2": 16.3, "lowest_plasma_frequency_eV": 2.86, "highest_plasma_frequency_eV": 4.68, "resistivity_times_mean_free_path_along_best_axis_1e-16_ohm_m2": 11.2, "resistivity_times_mean_free_path_along_worst_axis_1e-16_ohm_m2": 24.1}, "ground_state": {"method": "r²SCAN", "program": "dft", "energy_above_hull_meV_per_atom": 3, "magnetic_order": "none"}, "notes_on_the_results": {"notes": ["The plasma frequency is 4.68 eV along a, 3.20 along b and 2.86 along c, with a root mean square of 3.67. On their own k-mesh, these sums have 0.57 states per eV and atom at the Fermi level.", "The resistivity times λ is 11.2 × 10⁻¹⁶ Ω m² along a, 18.7 along b and 24.1 along c, with a harmonic mean of 16.3."]}, "run_times": {"this_property": ["r²SCAN single point with band energies (8 atoms, 288 k-points, bands at 107 k-points): 15 s on 4 vCPUs (AMD EPYC).", "r²SCAN single point with band energies, 4 runs (8 atoms, 288 k-points): from 7 s (bands at 249 k-points) to 11 s (bands at 600 k-points) on 16 vCPUs (AMD EPYC), summing to 38 s.", "BoltzTraP2, band interpolation and Boltzmann transport, 3 runs (8 atoms, 6 bands): from 4 s (107 irreducible k-points) to 7 s (600 irreducible k-points) on 4 vCPUs (AMD EPYC), summing to 15 s.", "Together these used 12 vCPU-minutes."]}}